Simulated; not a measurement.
{"formula": "YNiC2", "space_group": "Amm2", "property": "relaxed structure and ground state", "method": {"name": "rVV10", "program": "VASP 6.6.1", "in_general": "The crystal is relaxed with density functional theory in VASP, a plane-wave PAW code, using rVV10, a nonlocal van der Waals functional, with spin. DFT starts from a learned potential's guess (PET-MAD or PET-OMat) where that lies near the starting structure, and from the starting structure too where the guess goes far. A few collinear magnetic orders are tried wherever a moment survives, and the relaxation keeps the starting symmetry unless such an order lowers it. All this is at 0 K, for perfectly ordered crystals, without zero-point energy, spin–orbit coupling or a Hubbard U. VASP gives the energies, forces and stresses, and our own optimiser moves the atoms and the cell, with the stress corrected for the finite cutoff."}, "structure": {"cell": {"a": 3.628, "b": 4.532, "c": 6.068}, "sites": [["Y", "2a", 0, 0, 0], ["Ni", "2b", 0.5, 0, 0.3872], ["C", "4e", 0.5, 0.1507, 0.6988]], "relaxed_in": "rVV10", "starting_structure": "a calculated one from the Materials Project", "before_relaxation": {"space_group": "Amm2", "cell": {"a": 3.611, "b": 4.486, "c": 5.982}, "sites": [["Y", "2a", 0, 0, 0], ["Ni", "2b", 0.5, 0, 0.3897], ["C", "4e", 0.5, 0.1526, 0.6999]]}}, "values": {"volume_Å3_per_atom": 12.47, "density_g_per_cm3": 5.71, "formation_energy_eV_per_atom": -0.329, "band_gap_eV": 0.0, "magnetic_order": "none"}, "notes_on_the_results": {"notes": ["Relaxed YNiC₂: space group Amm2, 4 atoms in the primitive cell, 12.47 Å³ per atom, 5.71 g/cm³", "Neighbours: Y has 8 C (4 at 2.66 and 4 at 2.69 Å) and 6 Ni (2 at 2.97 and 4 at 2.98 Å). Ni has 4 C (2 at 1.95 and 2 at 2.01 Å) and 6 Y (2 at 2.97 and 4 at 2.98 Å). C has 1 C at 1.37 Å, 2 Ni at 1.95 and 2.01 Å and 4 Y (2 at 2.66 and 2 at 2.69 Å). The shortest Y–Y distance is 3.63 Å and Ni–Ni 3.63 Å.", "Formation energy: −0.329 eV per atom, from hcp Y (space group P6_3/mmc), ferromagnetic fcc Ni (space group Fm-3m) and graphite (space group P6_3/mmc).", "Magnetism: no moments. No lower state came from starting with parallel spins.", "Band gap (rVV10): none, so it is a metal. The density of states at the Fermi level, averaged over about 0.1 eV, is 0.31 per eV per atom."]}, "run_times": {"this_calculation": ["VASP, rVV10 single point, 4 runs (4 atoms, light settings): from 27 s (504 k-points) to 51 s (504 k-points, spin-polarised) on 16 vCPUs, summing to 2.8 min.", "The learned potential PET-OMat, finite-difference Hessian to precondition DFT's relaxation, 2 runs (4 atoms): 9 to 11 s each on 4 vCPUs (AMD EPYC).", "VASP, rVV10 relaxation, 2 runs (4 atoms): 1.8 min (392 k-points, 5 steps) and 6.7 min (2,352 k-points, 4 steps) on 16 vCPUs (AMD EPYC).", "VASP, rVV10 single point with band energies (4 atoms, 972 k-points, bands at 312 k-points): 66 s on 16 vCPUs (Intel Xeon).", "Together these used 3.3 vCPU-hours."]}}